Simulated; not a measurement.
{"formula": "Pt2Te2Se", "space_group": "R-3m", "property": "optical response and colour of a metal", "method": {"name": "r²SCAN+rVV10", "program": "dft", "known_error": "In our tests on 21 metals, its reflectance near 633 nm missed the measured one by 4 percentage points in the median, but by 19 to 28 in copper, TiN and AuAl₂, and in an earlier test by 38 in VN."}, "notes": ["The spectrum is that of independent particles, without local fields or spin–orbit coupling. The free electrons' damping isn't calculated, but taken as 0.1 eV. The transitions between bands are smeared by 0.1 eV, and their lifetimes, which would smooth peaks and dips, are left out.", "A reflectance is a flat surface's at normal incidence, and the colour is that of its mirror reflection in daylight. They and ε are means over polarisations. The film is free-standing and has that mean ε, and the sunlight is AM1.5G. The sphere is far smaller than the wavelength, and a value for a range is a mean over photon energy.", "Local fields would change ε most for light polarised perpendicular to its layers.", "The lowest plasmon is taken as the first energy at which ε₁ rises through zero with an ε₂ under 2, or under 5 if that zero is sharp. The strongest peak of energy loss can lie far higher. Over 8 eV ε₁ often grazes zero, so the plasmon can be many eV wide, and another zero could have counted. Its energy hasn't been tested against measurement."], "values": {"unscreened_plasma_energy_of_free_electrons_eV": 3.44, "least_unscreened_plasma_energy_over_polarisations_eV": 2.29, "polarisation_of_plasmon_and_onset": "across c", "lowest_plasmon_eV": 19.79, "interband_onset_eV": null, "reflectance_percent": {"450 nm": 53, "550 nm": 61, "633 nm": 65, "650 nm": 65}, "permittivity_at_633_nm": {"ε1": -9.2, "ε2": 24}, "interband_ε2": {"0.5 eV": 47, "0.75 eV": 57, "1 eV": 48, "1.25 eV": 47, "1.5 eV": 39, "2 eV": 23, "3 eV": 12, "5 eV": 7.0}, "plasmonic_quality_−ε1/ε2_at_633_nm": 0.38, "colour_CIELAB": {"L*": 82, "a*": 2, "b*": 6, "C*": 6}, "sunlight_absorbed_by_an_opaque_piece_percent": 37, "daylight_through_a_10_nm_film_percent": 23, "width_of_hyperbolic_range_eV": 0.0, "absorption_of_a_small_sphere_in_water_um2_per_um3": {"400 to 700 nm": 16, "700 to 1350 nm": 3.5}, "mean_interband_ε2_from_800_to_2500_nm": 49}, "structure": {"cell": {"a": 3.923, "c": 51.3}, "sites": [["Pt", "6c", 0, 0, 0.0533], ["Pt", "6c", 0, 0, 0.1521], ["Te", "6c", 0, 0, 0.3602], ["Te", "6c", 0, 0, 0.4607], ["Se", "6c", 0, 0, 0.2551]], "relaxed_in": "r²SCAN+rVV10", "starting_structure": "a calculated one, made by putting other elements into a structure from the Materials Project or the Crystallography Open Database and relaxing it with the learned potential PET-OMat"}, "ground_state": {"method": "r²SCAN+rVV10", "program": "dft", "energy_above_hull_meV_per_atom": 23, "magnetic_order": "none"}, "notes_on_the_results": {"notes": ["The free electrons' plasma energy is 3.44 eV (3.9 across c and 2.3 along c). The plasmon is given for light polarised across c, where the crystal conducts best. That polarisation's ε₁ first rises through zero at 0.44 eV, but with an ε₂ of 61 that is too damped to count as a plasmon. The lowest zero that is sharp, or has little loss, is the plasmon at 19.79 eV.", "Up to 8 eV, the mean ε₂ of the transitions between bands has a local peak of 57 at 0.8 eV. For light polarised across c, the ε₂ of the transitions between bands is already over 1 at 0.3 eV, the lowest energy that is looked at, so no onset is given. A clear window, in which it stays under 1 just above the plasmon, is looked for only where the plasmon lies under 5 eV.", "The absorption of a small sphere of it in water has no strong, clear peak between 0.5 and 5 eV, but rises to 59 μm² per μm³ by 5 eV. The sphere's plasmon needs ε₁ near −3.5 and a small ε₂.", "From 5.06 eV to 5.68 eV, ε₁ is negative for one polarisation and positive for another, and that is the widest of several such stretches. But to count as hyperbolic it has to be larger in size than ε₂ in both, and no such range is 0.05 eV wide. Within that stretch it comes nearest at 5.44 eV, where ε is 0.92 + 6.5i across c and −1.1 + 6.7i along c."]}, "run_times": {"this_property": ["r²SCAN+rVV10 single point with independent-particle optics (10 atoms, 242 k-points, 121-point k-mesh for the optics, 170 bands, k·p interpolation between the k-points): 94 s on 4 vCPUs (Intel Xeon)."]}}